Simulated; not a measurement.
{"formula": "Hg2TcF6", "space_group": "P-1", "property": "electric field gradients and quadrupole couplings", "method": {"name": "r²SCAN", "program": "dft", "known_error": "These runs use the DFT code's usual PAW data, as the ground state did."}, "notes": ["The gradients are for atoms at rest. Vzz is the tensor's principal value of largest size. A coupling is the size of eQVzz/h, for the isotope's tabulated quadrupole moment Q (Stone, IAEA, INDC(NDS)-0833, 2021). A site's number counts its element's sites in the structure's order.", "Spin–orbit coupling is left out, which can move the gradients at and beside Hg. In our tests it moved some heavy elements' by next to nothing, and Bi's in Bi₂Se₃ by over half.", "We haven't compared a gradient at Hg with measurement, so the known error doesn't cover it.", "The gradients are those of the magnetic state, whose order, uneven filling of the orbitals or slight distortion can give a site a gradient or an asymmetry that the structure's symmetry forbids. Where it makes a site's atoms differ, the largest is given. An NQR line leaves out the hyperfine field of that order, which would split it.", "The remaining notes are on the crystal's structure and ground state.", "r²SCAN can choose the wrong magnetic order, or give one to a crystal that really has none."], "caution": "The crystal's structure or ground state is in some doubt; see the notes after the results.", "values": {"sites": {"Hg": {"Vzz_1e21_V_per_m2": -30.8, "asymmetry": 0.44, "Vzz_axis": "towards a neighbouring F", "isotope": "201Hg", "quadrupole_coupling_size_MHz": 288, "highest_NQR_line_MHz": 149}, "Tc": {"Vzz_1e21_V_per_m2": 7.79, "asymmetry": 0.46, "isotope": "99Tc", "quadrupole_coupling_size_MHz": 24.3, "highest_NQR_line_MHz": 3.98}, "F1": {"Vzz_1e21_V_per_m2": 11.5, "asymmetry": 0.11}, "F2": {"Vzz_1e21_V_per_m2": 10.3, "asymmetry": 0.13}, "F3": {"Vzz_1e21_V_per_m2": 12.8, "asymmetry": 0.41}}}, "structure": {"cell": {"a": 4.99, "b": 5.192, "c": 5.89, "alpha": 101.87, "beta": 100.11, "gamma": 95.6}, "sites": [["Hg", "2i", 0.422, 0.383, 0.6503], ["Tc", "1a", 0, 0, 0], ["F", "2i", 0.0738, 0.668, 0.8231], ["F", "2i", 0.2038, 0.9402, 0.2921], ["F", "2i", 0.3295, 0.1945, 0.9391]], "relaxed_in": "r²SCAN", "starting_structure": "a calculated one from the Alexandria database"}, "ground_state": {"method": "r²SCAN", "program": "dft", "energy_above_hull_meV_per_atom": 0, "magnetic_order": "antiferromagnetic", "kind_of_order_is_decided_in_this_method": null}, "notes_on_the_results": {"notes": ["The remaining notes are on the crystal's structure and ground state.", "The crystal's relaxation began in space group C2/m with 9 atoms in the primitive cell, and didn't keep that symmetry.", "The pattern of the opposed spins is in doubt, since the order that was lowest in rougher runs seems to lack a change of structure by which the ground state gained.", "Without a U, the gap in r²SCAN of a compound with moments on an open d shell can be several times too narrow.", "We don't give a verdict on whether the magnetic order is decided, which is in doubt."]}, "run_times": {"this_property": ["r²SCAN single point with electric field gradients (36 atoms, 288 k-points, spin-polarised): 5.0 min on 60 vCPUs (Intel Xeon)."]}}